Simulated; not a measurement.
{"subject": "a clean grain boundary", "material": "Ta (bcc)", "boundary": "Σ3 (774)/(558)[1-10] asymmetric tilt boundary", "method": "Plane-wave PAW DFT in our DFT code, at 0 K, without vibrations or spin–orbit coupling. The cell is a periodic bicrystal of 166 atoms, with two equivalent boundaries about 13 Å apart. r²SCAN relaxed its atoms (to 0.01 eV/Å, from a shaken start in place of the program's test for saddles) and its third vector, with the other two held at r²SCAN's bulk lattice. The boundary's energy is the bicrystal's excess over the perfect crystal, on the same k-points in the plane. The work of separation is the energy to part one boundary into two faces in the same repeat, so it has no plastic work and no larger reconstruction. The faces are as the cut leaves them, and may keep part of the boundary. r²SCAN relaxed the faces on a coarser mesh, and their energy is on the bicrystal's. The values in PBEsol and RPBE are single points on r²SCAN's structures, scaled evenly to each method's own bulk volume. The bicrystal's mesh has 30 k-points, a Gaussian smearing of 0.15 eV is extrapolated to none, and the smooth cutoff's middle is 450 eV in r²SCAN, 450 eV in PBEsol and 450 eV in RPBE. The search for lower electronic states was on for these energies.", "search": "Potentials only proposed the structures. 4,458 trials, many with annealing, varied the grains' slide and the boundary's number of atoms, in repeats of up to 2 coincidence cells. Most ran on the learned potential NEP89, and the learned potential PET-MAD ranked the best. The first two searches, which were independent, ended on the same energy. r²SCAN relaxed 8 candidates, and this is the lowest that ended soundly, or the simplest within 0.003 J/m² plus 0.7% of it. The cut is the weakest that the potential found among 129 flat and wavy ones, with the two weakest compared in r²SCAN.", "lab_check": "This sort missed its lab check, of clean boundaries in metals. The median of three of our higher-energy boundaries stood for a polycrystal. The energies were measured hot, and ours are at 0 K. Works of separation are unchecked.", "our_tests": "These are of samples from all our crystals. Of 62 boundaries searched again, about three times as long and from other seeds, 4 fell by 3 to 5% in energy and no other by over 1%. In 30, grains 1.7 times as thick changed the energy by 1.3% on average (at most 6.5%), and the excess volume by 0.03 Å (10% of its mean). Relaxing 13 again, with no symmetry and the program's own tolerances and test for saddles, left 12 within 0.5%, while one grain of the other transformed. On six, VASP's r²SCAN was within 3% of our DFT code's in the work of separation, and in the energy within 4%, or 0.003 J/m² for a twin of 0.02.", "doubts": ["Some of these results are doubtful; see the notes after them."], "geometry": {"disorientation_deg": 60.0, "lower_grain's_directions": {"x": "[1-10]", "y": "[22-7]"}, "r²SCAN_lattice_constants_A": [3.305, 3.305, 3.305], "in_series": ["the misorientation of the (111) twin, on other planes through [1-10], at 13.3° (the plane's inclination to (111))"]}, "boundary_energy_J_m2": {"r²SCAN": 1.32, "PBEsol": 1.374, "RPBE": 1.221}, "work_of_separation_J_m2": {"r²SCAN": 4.58, "PBEsol": 4.62, "RPBE": 3.92}, "agreement": "The methods agree on the sign of the boundary's energy, and span 12% of r²SCAN's value. The methods agree on the sign of the work of separation, and span 15% of r²SCAN's value.", "r²SCAN_plain_faces": {"about": "r²SCAN relaxed the perfect crystal's slab, 14 Å thick or more and in its smallest repeat, at the flat cut on this plane that the potential found weakest. Where the grains' planes differ, it's the mean of their two slabs. The work to those faces is the work of that cleaving less the boundary's energy.", "work_of_cleaving_the_perfect_crystal_J_m2": 5.84, "work_of_separation_to_those_faces_J_m2": 4.52}, "r²SCAN_form": {"about": "A bond joins atoms within 3.99 Å. An atom is disturbed if its nearest shells, of twelve or more atoms, lie, as a root mean square, over a tenth of the shortest bond from their places in either grain. A hole's radius is the distance from its middle to the nearest nucleus. Counts are for one boundary.", "excess_volume_A3_per_A2": 0.15, "repeat_in_coincidence_cells": 2, "repeat's_area_A2": 116.6, "the_boundary's_plane_is": "no mirror or glide plane", "disturbed_atoms_per_nm2": 36.0, "net_bonds_missing_per_nm2": 6.0, "bonds_cut_in_separation_per_nm2": 59.2, "shortest_distances_A": {"bicrystal": {"Ta–Ta": 2.57}, "bulk": {"Ta–Ta": 2.86}}, "roomiest_hole's_radius_A": {"bicrystal": 2.08, "bulk": 1.85}}, "r²SCAN_sites": {"about": "The 12 most disturbed of the boundary's unlike sites, and then the bulk's.", "columns": ["element", "height_over_the_boundary_A", "in_each_repeat", "bonds", "shortest_bond_A", "mean_bond_A", "voronoi_volume_A3", "bader_charge_e"], "rows": [["Ta", -0.19, 1, 12, 2.66, 2.89, 16.7, -0.12], ["Ta", 0.34, 1, 12, 2.66, 2.91, 17.0, -0.16], ["Ta", 0.91, 1, 14, 2.66, 3.11, 17.9, -0.19], ["Ta", -0.72, 1, 14, 2.69, 3.09, 17.9, -0.19], ["Ta", -0.73, 1, 14, 2.66, 3.09, 17.9, -0.11], ["Ta", 0.25, 1, 14, 2.64, 3.12, 19.1, -0.04], ["Ta", 0.37, 1, 16, 2.92, 3.26, 21.0, 0.36], ["Ta", -1.63, 1, 13, 2.79, 2.98, 18.0, 0.1], ["Ta", 1.28, 1, 13, 2.81, 2.97, 17.8, 0.07], ["Ta", 1.02, 1, 11, 2.57, 2.91, 17.6, -0.26], ["Ta", 0.38, 1, 13, 2.71, 3.02, 18.1, 0.01], ["Ta", -0.62, 1, 13, 2.81, 3.0, 18.2, 0.06], ["Ta", "bulk", null, 14, 2.86, 3.05, 18.0, 0.0]]}, "r²SCAN_other_forms": [{"repeat_in_coincidence_cells": 2, "boundary_energy_J_m2": 1.329, "excess_volume_A3_per_A2": 0.15}, {"repeat_in_coincidence_cells": 2, "boundary_energy_J_m2": 1.39, "excess_volume_A3_per_A2": 0.17}], "r²SCAN_structure": {"about": "The relaxed bicrystal, in Cartesian Å. One boundary lies at z = 12.99, and the other at about -1.", "cell": [[9.347, 0.0, 0.0], [-2.337, 12.475, 0.0], [2.299, 6.34, 25.982]], "atoms": ["Ta 4.69 2.71 0.01", "Ta 0.22 2.84 0.03", "Ta 6.21 9.43 0.12", "Ta 3.01 9.44 0.12", "Ta 7.07 1.18 0.67", "Ta 2.37 1.22 0.86", "Ta 7.07 12.10 0.96", "Ta 2.29 12.11 0.97", "Ta 2.15 6.81 1.00", "Ta 7.07 6.82 1.02", "Ta 4.59 5.20 1.55", "Ta 0.05 5.24 1.73", "Ta 7.06 3.76 1.73", "Ta -0.01 10.64 1.89", "Ta 4.66 10.81 1.99", "Ta 2.34 3.71 2.15", "Ta 4.65 7.82 2.64", "Ta 7.08 9.24 2.67", "Ta 2.23 9.23 2.68", "Ta 4.70 2.18 2.77", "Ta 0.01 2.14 2.78", "Ta -0.03 7.62 3.16", "Ta 4.68 13.15 3.39", "Ta 0.00 13.09 3.45", "Ta 6.96 6.11 3.71", "Ta 2.36 6.13 3.76", "Ta 2.35 11.64 4.02", "Ta 6.99 11.64 4.04", "Ta 4.65 4.57 4.29", "Ta 0.02 4.59 4.35", "Ta 4.66 10.05 4.71", "Ta 0.00 10.05 4.72", "Ta 7.01 3.08 4.80", "Ta 2.35 3.07 4.94", "Ta 7.02 8.52 5.31", "Ta 2.32 8.52 5.33", "Ta 9.35 1.55 5.57", "Ta 4.68 1.53 5.58", "Ta 4.66 7.00 5.78", "Ta 0.01 7.00 5.93", "Ta 4.68 12.48 6.18", "Ta 0.00 12.47 6.21", "Ta 7.00 5.47 6.45", "Ta 2.35 5.47 6.61", "Ta 2.33 10.94 6.81", "Ta 7.01 10.92 6.81", "Ta 4.70 3.95 7.05", "Ta 9.34 3.95 7.08", "Ta 4.66 9.40 7.44", "Ta 0.00 9.40 7.58", "Ta 7.01 2.42 7.67", "Ta 2.35 2.43 7.67", "Ta 6.99 7.89 8.03", "Ta 2.36 7.90 8.09", "Ta 7.04 13.31 8.35", "Ta 2.32 13.31 8.36", "Ta 4.65 6.34 8.63", "Ta 0.05 6.36 8.67", "Ta 4.67 11.86 8.93", "Ta -0.01 11.80 8.99", "Ta 7.04 4.85 9.23", "Ta 7.00 10.33 9.61", "Ta 2.31 10.30 9.62", "Ta 4.78 3.24 9.71", "Ta 9.28 3.24 9.72", "Ta 2.36 4.65 9.75", "Ta 4.67 8.77 10.23", "Ta 0.01 14.15 10.40", "Ta 4.68 14.31 10.49", "Ta -0.05 8.72 10.65", "Ta 6.96 7.23 10.66", "Ta 2.43 7.28 10.83", "Ta 9.29 5.66 11.37", "Ta 4.86 5.66 11.38", "Ta 2.39 12.84 11.42", "Ta 6.95 12.85 11.42", "Ta 4.65 11.25 11.52", "Ta -0.06 11.29 11.72", "Ta 4.00 3.04 12.26", "Ta 10.14 3.05 12.27", "Ta 6.79 9.63 12.35", "Ta 2.32 9.76 12.37", "Ta 7.08 3.92 12.55", "Ta 2.47 5.25 12.80", "Ta 7.44 6.97 13.24", "Ta 4.66 13.56 13.27", "Ta 1.04 7.42 13.33", "Ta 4.22 7.70 13.36", "Ta 0.00 13.45 13.37", "Ta 9.13 9.70 13.91", "Ta 4.58 10.62 14.02", "Ta 9.31 4.93 14.27", "Ta 4.86 4.99 14.27", "Ta 6.90 14.51 14.59", "Ta 7.19 11.72 14.60", "Ta 2.46 14.56 14.62", "Ta 2.07 11.78 14.64", "Ta 6.83 8.91 15.27", "Ta 0.01 15.78 15.27", "Ta 2.32 9.01 15.28", "Ta 2.43 6.13 15.49", "Ta 6.98 5.98 15.65", "Ta 4.70 15.71 15.79", "Ta 4.67 12.89 16.05", "Ta -0.04 12.92 16.17", "Ta 9.31 7.30 16.31", "Ta 4.63 10.08 16.54", "Ta 9.30 10.13 16.57", "Ta 4.67 7.25 16.66", "Ta 9.40 4.34 17.02", "Ta 4.65 4.36 17.04", "Ta 2.32 14.00 17.31", "Ta 7.00 14.00 17.33", "Ta 6.97 11.19 17.63", "Ta 2.32 11.20 17.64", "Ta 2.29 8.27 17.96", "Ta 7.01 8.30 17.98", "Ta 2.33 5.47 18.24", "Ta 7.01 5.43 18.30", "Ta -0.03 15.13 18.48", "Ta 4.66 15.10 18.56", "Ta 4.66 12.27 18.92", "Ta 9.31 12.26 18.94", "Ta 9.33 9.41 19.18", "Ta 4.66 9.41 19.18", "Ta 9.35 6.55 19.42", "Ta 4.65 6.55 19.45", "Ta 2.31 16.19 19.81", "Ta 7.00 16.16 19.88", "Ta 2.30 13.38 20.07", "Ta 6.98 13.35 20.13", "Ta 2.30 10.51 20.38", "Ta 7.02 10.55 20.41", "Ta 6.99 7.61 20.72", "Ta 2.34 7.63 20.74", "Ta -0.02 17.29 21.04", "Ta 4.65 17.29 21.06", "Ta 4.66 14.45 21.33", "Ta 9.26 14.47 21.35", "Ta 4.64 11.57 21.71", "Ta 9.36 8.69 21.79", "Ta 4.68 8.73 21.83", "Ta 9.35 11.51 22.05", "Ta 9.35 5.89 22.20", "Ta 4.64 5.92 22.32", "Ta 2.27 15.58 22.58", "Ta 2.33 12.84 22.71", "Ta 6.88 12.69 22.88", "Ta 6.99 9.80 23.09", "Ta 6.96 15.51 23.09", "Ta 2.48 9.91 23.10", "Ta 7.24 7.04 23.72", "Ta 4.51 16.73 23.75", "Ta 2.12 7.10 23.77", "Ta 0.07 16.78 23.77", "Ta 4.45 13.83 24.10", "Ta 9.35 13.88 24.10", "Ta 4.73 8.19 24.35", "Ta 9.53 9.12 24.46", "Ta 6.97 17.85 25.00", "Ta 5.09 11.11 25.00", "Ta 8.27 11.39 25.03", "Ta 2.31 17.73 25.10", "Ta 1.87 11.85 25.12", "Ta 6.84 13.57 25.57", "Ta 2.23 14.89 25.81"]}, "notes_on_the_results": {"doubts": ["The grains are distorted even in their middles (an atom's neighbours lie up to 0.18 Å from their places), so the two boundaries interact. ", "Its other forms may differ from it only in their grains' thickness.", "In r²SCAN the cleaved cell is spin-polarised."]}, "run_times": ["search for the boundary's low forms, on the learned potential NEP89 (in LAMMPS) and the learned potential PET-MAD, 2 runs: 818 to 914 s each on 16 vCPUs (Intel Xeon).", "r²SCAN relaxation of the bulk, in our DFT code (1 atoms): 16 s on 16 vCPUs (AMD EPYC).", "r²SCAN relaxation of one form of the boundary, with single points of it and of the perfect crystal, in our DFT code, 8 runs (84 to 168 atoms): 26 to 61 s each on one H100.", "r²SCAN single points of the bicrystal and the perfect crystal, in our DFT code, 3 runs (166 to 168 atoms): 200 to 257 s each on one H100.", "search for the weakest cut, on the learned potential PET-MAD (166 atoms): 170 s on 16 vCPUs (Intel Xeon).", "r²SCAN relaxation and single point of the cleaved cell, in our DFT code, 4 runs (46 to 166 atoms): 96 to 951 s each on one H100.", "PBEsol relaxation of the bulk, in our DFT code (1 atoms): 15 s on 16 vCPUs (AMD EPYC).", "PBEsol single points of the bicrystal and the perfect crystal, in our DFT code (166 atoms): 123 s on one H100.", "PBEsol single point of the cleaved cell, in our DFT code (166 atoms): 75 s on one H100.", "RPBE relaxation of the bulk, in our DFT code (1 atoms): 19 s on 16 vCPUs (AMD EPYC).", "RPBE single points of the bicrystal and the perfect crystal, in our DFT code (166 atoms): 127 s on one H100.", "RPBE single point of the cleaved cell, in our DFT code (166 atoms): 69 s on one H100.", "search for the perfect crystal's weakest flat cut, on the learned potential PET-MAD (46 atoms): 29 s on 8 vCPUs (AMD EPYC)."]}